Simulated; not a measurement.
{"formula": "CrFe2Ni9", "space_group": "P4/mmm", "property": "magnetocrystalline anisotropy and orbital moments", "method": {"name": "r²SCAN with spin–orbit coupling, in the projected form, by second variation, summed by tetrahedra", "program": "dft", "known_error": "On 20 ferromagnetic metals in our tests, given their measured structures and orders, it had the measured easy direction for 16 and the anisotropy constant within a factor of two for 10, but another order can reverse its sign. r²SCAN has no unique form for spins that can tilt. On 60 random magnets with small cells, in the DFT code but with smearing, older PAW data and coarser k-meshes, the spin–orbit part in its multicollinear form, which we trust less, differed from the projected form's by a median of 21%, and had the other sign for 6. In the projected form, second variation came within 10% of self-consistent runs for 56 of the 58 of those that had both."}, "notes": ["The anisotropy field is 2K/M, the magnetic hardness is √(K/μ₀M²), and the bound on the energy product is for a coercivity as large as that field.", "The anisotropy is for 0 K, and includes the dipolar energy. We haven't tested the orbital moments against measurements.", "An element's sites are numbered as they come in the structure.", "The remaining notes are on the crystal's structure and ground state.", "r²SCAN puts the magnetic metals Cr, Fe and Co too low in energy beside many of their compounds, so one that has been made can seem unstable, most of all where that element is among its competing phases.", "r²SCAN can give a metal moments that are too large, or that the real one lacks, and can choose the wrong order."], "values": {"anisotropy_constant_MJ_per_m3": 0.14, "anisotropy_energy_meV_per_magnetic_atom": 0.0095, "easy_axis": "c", "direction_is_clear_of_the_k_point_error": true, "anisotropy_field_T": 0.26, "magnetic_hardness_parameter": 0.31, "bound_on_the_energy_product_kJ_per_m3": 224, "spin_magnetisation_T": 1.34, "orbital_moments_μB": {"spins along c": {"Cr": -0.005, "Fe": 0.051, "Ni1": 0.02, "Ni2": 0.044, "Ni3": 0.042, "Ni4": 0.037}, "spins along a": {"Cr": -0.006, "Fe": 0.05, "Ni1": 0.029, "Ni2": 0.043, "Ni3": 0.041, "Ni4": 0.036}}}, "structure": {"cell": {"a": 3.527, "c": 10.562}, "sites": [["Cr", "1a", 0, 0, 0], ["Fe", "2g", 0, 0, 0.3336], ["Ni", "1c", 0.5, 0.5, 0], ["Ni", "2e", 0, 0.5, 0.5], ["Ni", "2h", 0.5, 0.5, 0.3352], ["Ni", "4i", 0, 0.5, 0.1708]], "relaxed_in": "r²SCAN", "starting_structure": "a calculated one from the Alexandria database"}, "ground_state": {"method": "r²SCAN", "program": "dft", "energy_above_hull_meV_per_atom": 11, "magnetic_order": "ferromagnetic"}, "notes_on_the_results": {"notes": ["Spin–orbit coupling is added to the collinear state by second variation. In r²SCAN the spin moments within atomic spheres are Cr 2.72, Fe 3.19, Ni1 0.63, Ni2 0.80, Ni3 0.77, Ni4 0.73 μB. The magnetic atoms are taken to be those of Cr, Fe, Ni1, Ni2, Ni3 and Ni4.", "The easy axis is c. Spins at right angles to it, along a, cost 0.0095 meV per magnetic atom more, so K = 0.139 MJ/m³, to within about 0.022 from the k-points and how they are summed.", "In meV per magnetic atom, the energy along a less that along c is made of +0.0116 from spin–orbit coupling in second variation with smearing, −0.0023 from removing the smearing and +0.0002 from the dipolar fields between the atoms (without a sample's shape). Half the change in each element's spin–orbit energy is Cr −0.0035, Fe +0.0022, Ni +0.0131. That splits what two elements cause together equally between them, and would add up to the first part if second order were exact.", "Orbital moments are means over a site's atoms, projected on orthogonalised (Löwdin) atomic orbitals, in second variation, and positive where parallel to the atom's spin.", "The dipolar part is summed over the spin density of the run without spin–orbit coupling. It leaves out each atom's field on itself, taking an atom to be all the points that lie nearest to it.", "In its projected form, r²SCAN sees the spin density only along the direction that is being tested, so a tilt of the spins away from that direction has no exchange field.", "The finest k-mesh has 2,304 points. The directions' energies are summed on it by tetrahedra, which have no smearing but converge more slowly with the k-mesh. The density, the spin and orbital moments and the elements' shares have a Gaussian smearing of 0.1 eV. The PAW data and the cutoff, of 561 eV, are the defaults of the DFT code."]}, "run_times": {"this_property": ["r²SCAN single point (12 atoms, 288 k-points, spin-polarised): 22 s on 4 vCPUs (Intel Xeon).", "NumPy and SciPy, dipolar sum over the spin density: 4 s on 4 vCPUs (Intel Xeon).", "r²SCAN single point with force-theorem magnetic anisotropy, continued from the converged state (12 atoms, 288 k-points, 2,304-point k-mesh for the non-self-consistent bands, spin-polarised): 2.9 min on 4 vCPUs (Intel Xeon).", "Together these used 13 vCPU-minutes."]}}